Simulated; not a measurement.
{"formula": "BaBi4O6Br2", "space_group": "I4/mmm", "property": "plasma frequency and Fermi velocity", "method": {"name": "r²SCAN+rVV10", "program": "The DFT code and BoltzTraP2 26.3.1", "known_error": "In our tests on 28 metals, its plasma frequencies missed the measured ones by 13% in the median and were mostly too high, most of all in the magnets Fe and FeSn, at 1.7 and 2.6 times the measured."}, "notes": ["BoltzTraP2 interpolated the bands from 218 irreducible k-points. The sums over the Fermi surface are at 300 K, without spin–orbit coupling. The plasma frequency is Drude's, unscreened. All electrons are taken to have one mean free path λ, which isn't calculated. Correlations that make electrons heavier are left out."], "caution": "Some of these results are doubtful; see the notes after them.", "values": {"plasma_frequency_eV": 1.0, "rms_fermi_velocity_1e5_m_per_s": 2.58, "resistivity_times_mean_free_path_1e-16_ohm_m2": 176, "lowest_plasma_frequency_eV": 0.11, "highest_plasma_frequency_eV": 1.22, "resistivity_times_mean_free_path_along_best_axis_1e-16_ohm_m2": 118, "resistivity_times_mean_free_path_along_worst_axis_1e-16_ohm_m2": null}, "structure": {"cell": {"a": 3.965, "c": 32.34}, "sites": [["Ba", "2a", 0, 0, 0], ["Bi", "4e", 0, 0, 0.2878], ["Bi", "4e", 0, 0, 0.4146], ["O", "4d", 0, 0.5, 0.25], ["O", "8g", 0, 0.5, 0.0568], ["Br", "4e", 0, 0, 0.1643]], "relaxed_in": "r²SCAN+rVV10", "starting_structure": "a calculated one from the Materials Project"}, "ground_state": {"method": "r²SCAN+rVV10", "program": "dft", "energy_above_hull_meV_per_atom": 136, "magnetic_order": "none"}, "notes_on_the_results": {"notes": ["The plasma frequency is 1.22 eV in the ab plane and 0.11 along c, with a root mean square of 1.00. On their own k-mesh, these sums have 0.11 states per eV and atom at the Fermi level.", "The resistivity times λ is 118 × 10⁻¹⁶ Ω m² in the ab plane and 12000 along c, with a harmonic mean of 176. A product of over 999 isn't given as a value, since it is only rough, and the k-mesh's noise can make it far too low.", "A plasma frequency under 0.2 eV may be mostly the k-mesh's noise.", "In this method it has few carriers, whose number rests on a slight overlap of the bands, so these figures are only rough.", "The remaining notes are on the crystal's structure and ground state.", "The ground state's bands, in r²SCAN+rVV10, touch or overlap only slightly, and that functional can close a real gap.", "Spin–orbit coupling takes the ground state's density of states at the Fermi level from 0.10 to 0.14 per eV per atom."]}, "run_times": {"this_property": ["r²SCAN+rVV10 single point with band energies, 5 runs (13 atoms, 200 k-points): from 10 s (bands at 92 k-points) to 20 s (bands at 320 k-points) on 16 vCPUs (AMD EPYC), summing to 79 s.", "BoltzTraP2, band interpolation and Boltzmann transport, 3 runs (13 atoms, 4 bands): from 3 s (40 irreducible k-points) to 4 s (218 irreducible k-points) on 4 vCPUs (AMD EPYC), summing to 10 s.", "Together these used 22 vCPU-minutes."]}}